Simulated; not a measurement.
{"property": "XPS core-level shifts at a defect", "host": "zinc-blende AlAs", "formula": "AlAs", "space_group": "F-43m", "defect": "C on a site of As", "symbol": "C_As(-1)", "charge": -1, "series": ["Core-level shifts of the host's atoms around a guest on a site of As in zinc-blende AlAs"], "method": "Every value is calculated by DFT, and not measured, in the plane-wave PAW program VASP 6.6.1. The cell has 216 sites, on a lattice from r²SCAN in our DFT code, with one mean-value k-point, a cutoff of 410 eV and the PAW files Al_GW, As_GW and C. The start is the lowest state of this charge in an earlier search of many sites, shapes and spins, in r²SCAN and HSE06. Its relaxation is in the meta-GGA r²SCAN, as a closed shell. That state's bonds, charges and core levels are used to choose at most three atoms, within 5.5 Å of the defect. On that structure, r²SCAN, the screened hybrid HSE06 and the GGA PBEsol give each one's binding energy as the difference of two total energies (ΔSCF), without and with a whole core hole. Its electron leaves the cell, the valence electrons relax, and the atoms and the other core electrons are held. The hole has no spin, and there is no spin–orbit coupling. Such an energy holds a constant of the PAW file, so only its shift is given, from a reference in the same supercell. Our own code aligns each cell with the perfect one by its far atoms' core levels, and takes out the potential of a charged defect's images, as Kumagai and Oba's point charges (Phys. Rev. B 89, 195205) in the crystal's calculated static permittivity. Bader charges are from critic2, with the smooth valence density summed in the whole density's basins, so they can differ from all-electron ones. The warm-ups start from neutral atoms' density, which in a charged cell draws a harmless warning from VASP's mixer (BRMIX).", "definitions": "A positive shift is to a higher binding energy. It's that between two peaks of one sample, with one Fermi level, in the limit of few defects. A defect that moves the Fermi level also moves all the peaks together, which isn't counted. A charged defect's own potential is counted, with no screening by free carriers or by a nearby defect of the other sign. The initial-state part is from the Kohn–Sham core level in the ground state, and the screening part is the rest, which is negative where the electrons screen the hole better than at the reference. The final state is the one that an SCF with a closed shell reached, and there are no satellites, widths or intensities. Few atoms lie beside a dilute defect, so a shift doesn't show that its peak could be seen. A small v is a vacancy.", "lab_check": "This method missed its lab check, whose mark was a mean miss of 25%. On 36 shifts of a host's atom with one or two known bonds changed, r²SCAN's mean miss was 0.63 eV, or 56% of the measured shifts' mean size (59% in HSE06 and 52% in PBEsol). Of the 34 that were measured at 0.3 eV or more, it gave 33 the right sign and 1 almost no shift, but it gave the smaller shift of Si–H in silicon the wrong sign. All are lines of O, C, Si, Ge or As, so no metal's line was checked, and none was measured at a lone defect in a bulk crystal. They are of the same bond at a surface, at an interface or in a film, where its strain, screening and charge differ. Our shift was too large in 13 of the 14 where our defect was charged (mostly O–H), and too small in 15 of the 22 where it was neutral. On 6 shifts between two forms of a guest, mostly in heavily doped or implanted samples, r²SCAN's mean miss was 2.55 eV (89%), with every sign right. Most of that miss is from two shifts in SiO₂ between forms of opposite charge, which it made about 2.5 times too large.", "known_error": "In our tests in r²SCAN, a cell about twice as large moved 35 shifts at 16 charged defects by a mean 0.02 eV (1.5% of their mean size) and at most 0.08, and 12 shifts at 6 neutral ones by a mean 0.04 eV (6%) and at most 0.15, at a deep defect in silicon. A cutoff of 600 eV with harder PAW files for the light elements moved 20 shifts by a mean 0.01 eV (0.7%). Like atoms' core levels in the perfect cells differ by up to 0.04 eV, and mostly by under 0.01, so a shift of under 0.1 eV means little. Searching 61 defects again, with three times the random moves, found a lower state at 7 of their 183 stable charges (4%).", "notes": ["C's own line isn't given, as this defect is the reference for C's other forms in this crystal.", "With one k-point, atoms that should be alike beside a deep defect in silicon can differ in their places and shifts, and the most shifted of them is the one given. This host has shown the same error.", "In our tests on a few gas molecules, the frozen core of this PAW file for Al put two Al 2p shifts a mean 0.15 eV (12%) off all-electron ΔSCF's in PySCF.", "This PAW file for As freezes the shallow 3d shell that holds the hole, which can put its shifts off, above all beside O or F. "], "lines": [{"line": "Al 2p", "atom": "Al2", "which": "the Al whose bonds the defect changes most, or one of several such, which is on or near a site of its own, 2.0 Å from the nearest part of the defect", "neighbours_in_r²SCAN": "1 C at 2.01 Å and 3 As at 2.53 Å", "Bader_charge_in_r²SCAN_e": 2.06, "against": "the line of Al in the perfect crystal", "shift_eV": {"r²SCAN": -0.28, "HSE06": -0.27, "PBEsol": -0.26}, "agreement_between_methods": "The three methods agree on the sign. They span 0.02 eV, or 7% of their mean size.", "parts_in_r²SCAN_eV": {"initial_state": -0.38, "screening": 0.1}, "alignment_and_images_included_in_r²SCAN_eV": -0.25, "reference_sites_in_r²SCAN": [{"neighbours": "4 As at 2.46 Å", "Bader_charge_e": 1.99}]}, {"line": "As 3d", "atom": "As9", "which": "of the As at and around the defect, the one with the largest initial-state shift, which is on or near a site of its own, 3.9 Å from the nearest part of the defect", "neighbours_in_r²SCAN": "4 Al at 2.45 to 2.53 Å", "Bader_charge_in_r²SCAN_e": -1.98, "against": "the line of As in the perfect crystal", "shift_eV": {"r²SCAN": -0.36, "HSE06": -0.36, "PBEsol": -0.34}, "agreement_between_methods": "The three methods agree on the sign. They span 0.02 eV, or 6% of their mean size.", "parts_in_r²SCAN_eV": {"initial_state": -0.34, "screening": -0.02}, "alignment_and_images_included_in_r²SCAN_eV": -0.25, "reference_sites_in_r²SCAN": [{"neighbours": "4 Al at 2.46 Å", "Bader_charge_e": -1.99}]}], "structure_in_r²SCAN": {"shape": "One C lies on a 4-fold site of As, with 4 Al at 2.01 to 2.02 Å.", "largest_force_eV_per_Å": 0.02, "triplet_above_the_closed_shell_at_this_structure_and_k_point_eV": 2.06, "nearest_and_most_shifted_atoms": {"columns": "atom, x, y and z (Å from the defect's middle), Bader charge (e), and initial-state shift (eV; Al 2p and As 3d) from its own site in the perfect crystal, or for one of the defect's own atoms from its reference", "rows": ["C1 0.000 0.000 0.000 -2.78 –", "Al2 1.164 1.163 -1.163 +2.06 -0.38", "Al3 -1.163 -1.164 -1.163 +2.06 -0.38", "Al4 -1.163 1.163 1.164 +2.06 -0.38", "Al5 1.164 -1.164 1.164 +2.06 -0.38", "As6 0.021 2.758 -2.758 -1.98 -0.34", "As7 -2.758 2.758 0.021 -1.98 -0.34", "As8 -2.758 -0.021 -2.758 -1.98 -0.34", "As9 0.019 -2.758 2.758 -1.98 -0.34", "As10 2.758 -0.019 2.758 -1.98 -0.34", "As11 2.758 2.758 -0.019 -1.98 -0.34", "As12 2.759 0.019 -2.758 -1.98 -0.34", "As13 -2.758 -2.758 -0.019 -1.98 -0.34", "As14 -2.758 0.019 2.759 -1.98 -0.34", "As15 2.758 -2.758 0.019 -1.98 -0.34", "As16 -0.019 -2.759 -2.758 -1.98 -0.34"]}, "primitive_cell_Å": ["2.8394 -2.8394 0.0000", "-2.8394 0.0000 -2.8393", "2.8394 2.8394 0.0000"], "supercell_matrix": [[-3, -6, -3], [-3, 0, 3], [-3, 0, -3]], "nearest_image_Å": 17}, "run_times": ["r²SCAN relaxation in VASP, with core levels and a triplet's single point (216 atoms): 1,531 s on 16 vCPUs (AMD EPYC).", "r²SCAN relaxation of the perfect cell in VASP, with core levels (216 atoms): 523 s on 16 vCPUs (AMD EPYC).", "r²SCAN single point in VASP, and its Bader charges in critic2, 2 runs (216 atoms): 444 to 734 s each on 16 vCPUs (AMD EPYC).", "r²SCAN single points without a core hole and with each, in VASP, from a semilocal warm-up, 3 runs (216 atoms): 763 to 1,159 s each on 16 vCPUs (AMD EPYC, Intel Xeon).", "HSE06 single point without a core hole, in VASP, from a semilocal warm-up, 2 runs (216 atoms): 1,238 to 2,268 s each on 16 vCPUs (AMD EPYC).", "HSE06 single point with a core hole, in VASP, from a semilocal warm-up, 4 runs (216 atoms): 1,483 to 2,798 s each on 16 vCPUs (AMD EPYC).", "PBEsol single points without a core hole and with each, in VASP, from a semilocal warm-up, 3 runs (216 atoms): 350 to 990 s each on 16 vCPUs (AMD EPYC, Intel Xeon).", "PBEsol single point without a core hole, in VASP, from a semilocal warm-up (216 atoms): 235 s on 16 vCPUs (AMD EPYC)."]}